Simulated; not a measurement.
{"series": "Capture at the (+1/0) level of defects on a site of O in Hf₀.₅Zr₀.₅O₂ in hafnia's polar orthorhombic form, with Hf and Zr in alternate (001) planes", "what_changes": "the atom that is put in", "about": "These values are gathered from the members' own records, and the series may have further members that aren't given here. A pair of members is compared in the methods that have both. The methods disagree on it if two put it in opposite orders, each by more than any stated margin, and it's otherwise too close to tell if one is within that margin. Signs are counted likewise. A percentage is null where the mean size is within the margin. Agreement between methods doesn't show that they're right.", "quantities": [{"quantity": "the level above the valence band, in eV", "methods_and_checks": ["DFT, in supercells of 120 to 224 sites, with the screened hybrid HSE06, r²SCAN with 1/ε∞ of exact exchange (DD-r²SCAN), the middle-range hybrid HISS and plain r²SCAN. Each has its own band edges and its own curves, along the line between the two charges' minima. A small v is a vacancy. HSE06's levels passed their lab check, missing 55 measured ones, mostly in Si, Ge and GaN, by 0.13 eV on average (10% of the gap), while HISS's and r²SCAN's failed it. HSE06's differences within a host missed by 0.14 eV, nearly their own mean size, its only three in oxides were about 0.4 eV too shallow, and no gate oxide or silicon nitride was checked."], "members": [{"member": "v_O", "note": "It lies on site 4 of O's 4 kinds (2 Hf and 2 Zr at a mean 2.19 Å in the crystal). Its own record has further notes.", "HSE06": 3.83, "DD-r²SCAN": 4.26, "HISS": 4.49, "r²SCAN": 3.07}, {"member": "C_O", "note": "+1 is never the stable charge. 0 is never the stable charge. Its own record has further notes.", "HSE06": 3.01, "DD-r²SCAN": 3.44, "HISS": 3.68}, {"member": "N_O", "note": "0 is never the stable charge. Its own record has further notes.", "HSE06": 1.89, "DD-r²SCAN": 2.0, "HISS": 2.32, "r²SCAN": 0.9}, {"member": "F_O", "note": "It lies on site 1 of O's 4 kinds (1 Hf and 2 Zr at a mean 2.11 Å in the crystal). Its own record has further notes.", "HSE06": 5.25, "DD-r²SCAN": 5.64, "HISS": 5.91, "r²SCAN": 4.41}, {"member": "S_O", "note": "It lies on site 2 of O's 4 kinds (2 Hf and 1 Zr at a mean 2.11 Å in the crystal). +1 is never the stable charge.", "HSE06": 1.52, "DD-r²SCAN": 1.88, "HISS": 2.03, "r²SCAN": 0.88}]}, {"quantity": "the mean of the two charges' relaxation energies, in eV", "methods_and_checks": ["DFT, in supercells of 120 to 224 sites, with the screened hybrid HSE06, r²SCAN with 1/ε∞ of exact exchange (DD-r²SCAN), the middle-range hybrid HISS and plain r²SCAN. Each has its own band edges and its own curves, along the line between the two charges' minima. A small v is a vacancy. These missed their lab check: 20 in HSE06, mostly in GaN, were too large by 0.17 eV on average (53% of their mean), as an offset and not a factor, though changes within a host were good to 28%."], "members": [{"member": "v_O", "note": "It lies on site 4 of O's 4 kinds (2 Hf and 2 Zr at a mean 2.19 Å in the crystal). Its own record has further notes.", "HSE06": 0.97, "DD-r²SCAN": 0.99, "HISS": 1.04, "r²SCAN": 0.89}, {"member": "C_O", "note": "+1 is never the stable charge. 0 is never the stable charge. Its own record has further notes.", "HSE06": 1.08, "DD-r²SCAN": 1.11, "HISS": 1.16, "r²SCAN": 1.03}, {"member": "N_O", "note": "0 is never the stable charge. Its own record has further notes. HSE06's, DD-r²SCAN's, HISS's and r²SCAN's rest on an extended curve.", "HSE06": 3.21, "DD-r²SCAN": 3.36, "HISS": 3.63, "r²SCAN": 2.8}, {"member": "F_O", "note": "It lies on site 1 of O's 4 kinds (1 Hf and 2 Zr at a mean 2.11 Å in the crystal). Its own record has further notes. HSE06's, DD-r²SCAN's, HISS's and r²SCAN's rest on an extended curve.", "HSE06": 0.91, "DD-r²SCAN": 0.96, "HISS": 0.97}, {"member": "S_O", "note": "It lies on site 2 of O's 4 kinds (2 Hf and 1 Zr at a mean 2.11 Å in the crystal). +1 is never the stable charge.", "HSE06": 0.96, "DD-r²SCAN": 0.98, "HISS": 1.04, "r²SCAN": 0.84}]}, {"quantity": "the classical barrier to capturing an electron, in eV, where the level is in the gap and the curves give one under 2.5", "methods_and_checks": ["DFT, in supercells of 120 to 224 sites, with the screened hybrid HSE06, r²SCAN with 1/ε∞ of exact exchange (DD-r²SCAN), the middle-range hybrid HISS and plain r²SCAN. Each has its own band edges and its own curves, along the line between the two charges' minima. A small v is a vacancy. These missed their lab check: half of 16 in HSE06 were 0.12 to 2.3 eV where the measured activation energy is under 0.09, so a high one doesn't show that the real capture is slow."], "members": [{"member": "v_O", "note": "It lies on site 4 of O's 4 kinds (2 Hf and 2 Zr at a mean 2.19 Å in the crystal). Its own record has further notes.", "r²SCAN": 0.09}, {"member": "C_O", "note": "+1 is never the stable charge. 0 is never the stable charge. Its own record has further notes."}, {"member": "N_O", "note": "0 is never the stable charge. Its own record has further notes. HSE06's, DD-r²SCAN's, HISS's and r²SCAN's rest on an extended curve.", "HSE06": 0.03, "DD-r²SCAN": 0.01, "HISS": 0.05, "r²SCAN": 0.03}, {"member": "F_O", "note": "It lies on site 1 of O's 4 kinds (1 Hf and 2 Zr at a mean 2.11 Å in the crystal). Its own record has further notes. HSE06's, DD-r²SCAN's, HISS's and r²SCAN's rest on an extended curve.", "HSE06": 0.06, "DD-r²SCAN": 0.01, "HISS": 0.03}, {"member": "S_O", "note": "It lies on site 2 of O's 4 kinds (2 Hf and 1 Zr at a mean 2.11 Å in the crystal). +1 is never the stable charge. HSE06's is over 2.5."}]}, {"quantity": "the classical barrier to capturing a hole, in eV, where the level is in the gap and the curves give one under 2.5", "methods_and_checks": ["DFT, in supercells of 120 to 224 sites, with the screened hybrid HSE06, r²SCAN with 1/ε∞ of exact exchange (DD-r²SCAN), the middle-range hybrid HISS and plain r²SCAN. Each has its own band edges and its own curves, along the line between the two charges' minima. A small v is a vacancy. These missed their lab check: half of 16 in HSE06 were 0.12 to 2.3 eV where the measured activation energy is under 0.09, so a high one doesn't show that the real capture is slow."], "members": [{"member": "v_O", "note": "It lies on site 4 of O's 4 kinds (2 Hf and 2 Zr at a mean 2.19 Å in the crystal). Its own record has further notes."}, {"member": "C_O", "note": "+1 is never the stable charge. 0 is never the stable charge. Its own record has further notes."}, {"member": "N_O", "note": "0 is never the stable charge. Its own record has further notes.", "HSE06": 0.05, "DD-r²SCAN": 0.01, "HISS": 0.01}, {"member": "F_O", "note": "It lies on site 1 of O's 4 kinds (1 Hf and 2 Zr at a mean 2.11 Å in the crystal). Its own record has further notes. HSE06's is over 2.5."}, {"member": "S_O", "note": "It lies on site 2 of O's 4 kinds (2 Hf and 1 Zr at a mean 2.11 Å in the crystal). +1 is never the stable charge. DD-r²SCAN's and r²SCAN's rest on an extended curve.", "r²SCAN": 0.0}]}]}